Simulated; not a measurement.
{"formula": "BaGa2Si2O8", "space_group": "C2/c", "property": "point defect", "of": {"defect": "interstitial H"}, "method": {"name": "HSE06 supercell at one k-point, with the atoms held where r²SCAN left them after a search in PBEsol, and corrected for its size", "program": "VASP 6.6.1, with our DFT code for the band gap and the permittivities, and pydefect 0.10.1 for the correction", "known_error": "Hydrogen's levels were 0.09 eV from measured ones on average in eight semiconductors, though in wide gaps it came out deep where a shallow state is also seen."}, "notes": ["Charges from +1 to −1 were calculated, in a supercell of 104 atoms whose images lie 12.0 Å apart. There, at one mean-value k-point, away from Γ, VASP relaxed eleven defect structures with PBEsol, and then, with r²SCAN, the best at each charge that the defect held. A relaxation stops, often at its first step in the second functional, once it is predicted to gain under 4 meV more in the first or 8 meV in the second, and that gain is counted. One that runs out of steps may have up to 50 meV left. The size correction (after Kumagai and Oba) uses a static permittivity of 6.3 to 9.7 by axis.", "Only its likeliest places were calculated, so a lower one may have been missed. Only the nearest neighbours are listed, so longer bonds may be left out.", "The remaining notes are on the crystal's structure and ground state.", "A real form can lie above another if it is made at high pressure or temperature. DFT can also misrank two forms, as r²SCAN puts rutile above anatase, and hcp Co above bcc.", "The gap in r²SCAN is typically 20 to 30% too narrow, by our tests."], "caution": "Some of these results are doubtful; see the notes after them.", "values": {"host_band_gap_eV": 6.0, "stable_charges": [1, -1], "transition_levels": [{"charges": "+1/-1", "above_valence_band_eV": 4.51, "below_conduction_band_eV": 1.49}]}, "structure": {"cell": {"a": 13.497, "b": 13.243, "c": 8.75, "beta": 100.86}, "sites": [["Ba", "8f", 0.1861, 0.2499, 0.2157], ["Ga", "8f", 0.0762, 0.1239, 0.534], ["Ga", "8f", 0.1301, 0.434, 0.886], ["Si", "8f", 0.0766, 0.3621, 0.5204], ["Si", "8f", 0.1444, 0.0706, 0.9046], ["O", "8f", 0.0447, 0.3676, 0.9917], ["O", "8f", 0.0604, 0.1172, 0.9967], ["O", "8f", 0.1072, 0.2496, 0.4689], ["O", "8f", 0.1159, 0.4308, 0.3894], ["O", "8f", 0.1353, 0.051, 0.3984], ["O", "8f", 0.1376, 0.3838, 0.6951], ["O", "8f", 0.1425, 0.1187, 0.7341], ["O", "8f", 0.2499, 0.1159, 0.0043]], "relaxed_in": "r²SCAN", "starting_structure": "a measured one from the Crystallography Open Database"}, "ground_state": {"method": "r²SCAN", "program": "our DFT code", "energy_above_hull_meV_per_atom": 10, "magnetic_order": "none"}, "notes_on_the_results": {"notes": ["VASP then ran HSE06 on four of the defect's structures and on the perfect cell, with the atoms held. Those are the states that were stable in r²SCAN or might become so, and the hybrid hasn't tested any other charge. The valence-band top is the perfect cell's highest level, moved by r²SCAN's step from its k-point to the true top, and the gap of 6.0 eV is HSE06's by our DFT code.", "As the Fermi level rises through the gap, the defect's charge goes from +1 to −1. (+1/−1) lies 4.51 eV above the valence-band top and 1.49 eV below the conduction-band bottom. It takes more than one electron at once (negative U), and there the charge 0 lies 0.67 eV higher.", "Counting from the valence-band top, the study from r²SCAN's energies, in the same gap, has (+1/−1) at 4.37 eV.", "At a charge of +1, it has 1 O at 1.07 Å, and one O atom has moved 0.8 Å off its site. At a charge of −1, it has 1 Ga at 1.62 Å, and one O atom has moved 1.0 Å away from it.", "HSE06 often makes so wide a gap too narrow, by a few tenths of an eV or, in the widest, by over 2 eV, so levels may lie further from one edge or both than is given, and one just inside the true gap may be missed.", "The remaining notes are on the crystal's structure and ground state.", "The crystal lies 10 meV per atom above another structure of this formula, one built by analogy with a form of BaAl₂Si₂O₈, in space group P2_1/c."]}, "run_times": {"this_property": ["Our DFT code, r²SCAN single point (52 atoms, 18 k-points): 15 s on 16 vCPUs (AMD EPYC).", "Our DFT code, HSE06 single point (52 atoms, 8 k-points): 4.4 min on 32 vCPUs (AMD EPYC).", "Our DFT code, r²SCAN single point with band energies (52 atoms, 30 k-points, bands at 4 k-points): 23 s on 16 vCPUs (AMD EPYC).", "Our DFT code, r²SCAN DFPT Γ-point phonons, permittivity and Born charges with their ground state (52 atoms, 18 k-points, further k-points of its own for the field's response): 5.2 min on 16 vCPUs (Intel Xeon).", "pydefect, finite-size charge corrections, 20 runs: 2 to 4 s each on 4 vCPUs, summing to 48 s.", "Its runs, timed or not, include those on the perfect crystal, and the semilocal search for the defect's structures."]}}